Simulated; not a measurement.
{"formula": "AgAuGa2O4", "space_group": "P-6m2", "property": "refractive index and optical absorption", "method": {"name": "r²SCAN by independent particles, moved to HSE06's gap, without excitons, local fields, phonons or spin–orbit coupling", "program": "dft", "known_error": "In our tests on 54 crystals with direct gaps over 1.2 eV, it missed the refractive index measured below the gap by 3% on average, while Abbe numbers were about a quarter too high, and absorption near the edge was often only half the measured."}, "notes": ["If p, d or f levels of Au form a band edge, spin–orbit coupling mixes them, which can brighten a weak or forbidden transition, though not one that parity forbids.", "The onsets share the error of HSE06's gap. In our tests on 80 compounds of Cu or Ag, HSE06 missed the measured gap by 0.35 eV on average, and was usually too narrow.", "The remaining notes are on the crystal's structure and ground state.", "r²SCAN puts Cu's and Ag's filled d levels too high, so such a compound's gap is typically 0.8 to 1.5 eV too narrow, and can close."], "caution": "Some of these results are doubtful; see the notes after them.", "values": {"refractive_index_at_long_wavelengths": 2.41, "electronic_permittivity": 5.81, "refractive_index_at_589_nm": 2.57, "refractive_index_at_589_nm_by_polarisation": {"across c": 2.68, "along c": 2.31}, "birefringence_at_long_wavelengths": 0.256, "birefringence_at_589_nm": 0.369, "abbe_number": null, "onset_of_direct_absorption_at_1_per_μm_eV": 3.01, "onset_above_band_gap_eV": 2.19, "onset_of_direct_absorption_at_10_per_μm_eV": 3.38, "direct_absorption_at_589_nm_per_μm": 0, "efficiency_of_an_ideal_solar_cell_0.5_μm_thick_by_direct_absorption_percent": 0.8}, "structure": {"cell": {"a": 2.993, "c": 12.372}, "sites": [["Ag", "1a", 0, 0, 0], ["Au", "1d", "1/3", "2/3", 0.5], ["Ga", "2i", "2/3", "1/3", 0.2507], ["O", "2g", 0, 0, 0.1699], ["O", "2h", "1/3", "2/3", 0.3308]], "relaxed_in": "r²SCAN", "starting_structure": "a calculated one from the Open Quantum Materials Database"}, "ground_state": {"method": "r²SCAN", "program": "dft", "energy_above_hull_meV_per_atom": 4, "magnetic_order": "none"}, "notes_on_the_results": {"notes": ["Every transition is moved up by 0.86 eV, which makes the least direct gap 2.69 eV, as in HSE06. The band gap in HSE06 is 0.82 eV, and without phonons nothing is absorbed between the two.", "The transition across r²SCAN's least direct gap, at Γ, is forbidden or nearly so: its Kane energy 2|p|²/m is under 0.01 eV. The first transition at that point whose mean Kane energy is 1 eV or more lies 1.64 eV higher.", "Direct absorption that is under 1 per μm, but can still matter in a thick piece, begins at the least direct gap of 2.69 eV.", "The polarisations' onsets lie close together: their spread, from where one reaches 1 per μm to where all do, is 0.06 eV.", "Up to 10 eV, the mean ε₂, smoothed, has peaks of 8.9 at 4.5 eV and 8.0 at 5.3 eV.", "The mean index rises by 0.1478 from 656 to 486 nm, for an Abbe number of 10.6, which doesn't count, since the crystal absorbs at or near those wavelengths.", "Sunlight (AM1.5G) offers 53.2 mA/cm² above the band gap of 0.82 eV, of which a film 500 nm thick on a mirror, with no reflection at its front, absorbs 1.9 by direct transitions. With only the radiative loss of a perfect absorber with that gap, a film's efficiency would be 0.8%. With so indirect a gap a real film also absorbs with a phonon's help, as silicon does, and could be far more efficient.", "Spin–orbit coupling, which is left out, narrows the least direct gap by 0.21 eV, and may move the onsets by as much."]}, "run_times": {"this_property": ["HSE06 single point with band energies (8 atoms, 243 k-points, bands at 4 k-points): 24 s on 16 vCPUs (AMD EPYC).", "HSE06 single point (8 atoms, 243 k-points): 24 s on 16 vCPUs (AMD EPYC).", "r²SCAN single point with independent-particle optics, 2 runs (8 atoms, 900 k-points): 26 s (1 k-point for the optics, 12 empty bands) and 7.2 min (23 empty bands) on 4 vCPUs (AMD EPYC).", "Together these used 43 vCPU-minutes."]}}